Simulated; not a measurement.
{"material": "HfO2 with Sc on 18.8% of the cation sites and compensating vacancies on 4.69% of the O sites, stress-free", "series": ["Fluorite oxides with 6 Sc on cation sites and 3 anion vacancies, in a cell of 32 formula units, stress-free: the host changes", "HfO2 with 6 X on cation sites and 3 anion vacancies, in a cell of 32 formula units, stress-free: the element X changes", "HfO2 with 2n Sc on cation sites and n anion vacancies, in a cell of 32 formula units, stress-free: the number n changes"], "method": "Plane-wave PAW DFT in our DFT code, with static nuclei, in a neutral periodic cell of 32 formula units, Hf26Sc6O61. Structures were searched with the learned potential PET-MAD, which also proposed the steps, and relaxed on r²SCAN+rVV10's forces at the k-point (¼, ¼, ¼). Values in r²SCAN, PBEsol and LDA are each relaxed again in that functional, on its own lattice, and HSE06's are single points on the r²SCAN+rVV10 structures. Energies, gaps and charges are taken on four k-points that include Γ, after a search for lower electronic states, which also tries spin in the main method, and in the others if the gap is narrow. A gap is between the last filled and the first empty level there, a defect's included. The smooth cutoff is centred at 570 eV, or 510 eV in HSE06. The cell's edges are free and its angles held. The polar phase's long axis is a, its polar and spacer layers alternate along b, and its polar axis is c. Space groups are those of the pure oxides. The starting state was tested for a plateau by relaxing its atoms further, towards 0.001 eV/Å, and then its cell if they moved, and any fall of over 0.5 meV per formula unit was kept. The reversed states and any minimum on a route weren't tested so. The cations are in one fixed quasi-random arrangement. Coordinations are Hoppe's effective ones, with their weighted bond lengths. The dopants' and vacancies' sites aren't searched again in the reversed state, so it can differ in energy. Uniform reversal is a climbing elastic band on which the rows of anions along c are held in step, as is the ions' net shift along a and b. The atoms are otherwise free. A barrier is its top over the starting state. That top wasn't tested for a second unstable direction, so a lower way may lie beside it. The polarisation is half the charge that a reversal moves along c, by Berry phases. Those phases, and the images' and the reversed state's energies, are at (¼, ¼, ¼). The steepest slope is the field along c at which the band's own path would run downhill throughout. Nothing is relaxed in a field, so it only estimates the intrinsic coercive field. Real films switch by nuclei and moving walls, at lower fields. The free path holds no atoms, and its barrier depends on the cell's size. It was searched with PET-MAD, on which its way between the saddles rests. The other methods have only the saddle that is highest in the main one.", "known_errors": ["The checks against measurements give mean differences, for r²SCAN+rVV10 unless another method is named. Our marks were set beforehand. A value's is in brackets, and changes between compositions or stresses have to be within 50% of their size, with 80% going the right way.", "The polarisation by the tetragonal route, against spontaneous ones inferred from Y-doped HfO2 films: 12% off on 3 values (mark 20%). This met our marks.", "That polarisation, against √3 times the remanent one of (111) HfO2 films with Ce, Y or Zr: 2.1 times as large on 5 values (mark 20%); the changes are 46% off; 2 of 2 go the right way. This missed our marks. A remanent value counts only the part of a film that is polar and switches.", "The steepest slope of a uniform reversal's energy against its polarisation, on the route where it's least, against the coercive fields along c of (111) HfO2 films with Ce, Y or Zr: 7.7 times as large on 5 values (mark 50%). This missed our marks. Films switch by nuclei and moving walls.", "Barriers have no measured values. Other dopants weren't checked, nor the effects of vacancies or strain.", "VASP's r²SCAN+rVV10 differs by 4% on 22 barriers (of 74 meV per formula unit on average).", "In undoped crystals, on 24 barriers (of 106 meV per formula unit on average), the differences from the RPA are 5% for r²SCAN+rVV10, 7% for r²SCAN, 5% for PBEsol, 9% for LDA and 12% for HSE06.", "The free path is searched twice, the second time harder, and the lower sound one is kept. ", "Our DFT code warns that the Berry phases' mesh is coarse, but 2×2×4 k-points changed 15 polarisations by 0.3% at most.", "Another quasi-random arrangement of the dopants changed 48 uniform barriers by 11% on average, and 37 meV per formula unit at most."], "doubts": ["Some of these results are doubtful; see the notes after them."], "starting_state": {"r²SCAN+rVV10": {"a_b_c_A": [5.166, 5.037, 5.062], "volume_per_cation_site_A3": 32.93, "by_element": {"Sc": {"coordination": 6.2, "bond_A": 2.136, "bader_charge_e": 2.12}, "Hf": {"coordination": 6.5, "bond_A": 2.122, "bader_charge_e": 2.72}, "O": {"coordination": 3.4, "bond_A": 2.126, "bader_charge_e": -1.37}}, "mean_anion_shifts_from_fluorite_A": {"tetragonal_along_a": 0.265, "polar_along_c": 0.194, "antipolar_along_c": 0.191}}, "gap_eV": {"r²SCAN+rVV10": 4.31, "HSE06": 5.47}}, "uniform_reversal": {"by the tetragonal structure": {"motion": "The threefold oxygens go back through their fluorite sites, and the same layers end polar.", "no_band_to_a_reversed_state": "In r²SCAN+rVV10 the reversed state relaxed to a structure nearer to the tetragonal phase. It ended 0.39 Å rms from the pure tetragonal phase, with 6 atoms over 0.7 Å from its sites, and 29% of the way to the antipolar phase.", "r²SCAN+rVV10": {"tetragonal_minimum": "a distorted one, in which only 55% of the Hf and Zr that could have eight bonds keep them", "anions'_mean_travel_against_the_cations_A": 0.199, "effective_charge_of_an_anion_over_that_travel_e": -1.99, "images": {"charge_switched_uC_per_cm2": [0.0, 5.1, 10.8, 16.2, 25.0, 31.4, 36.8], "energy_meV_per_formula_unit": [0.0, 5.3, 12.8, 15.0, 9.9, -4.4, -12.0], "largest_force_left_eV_per_A": 0.04}}, "top": {"r²SCAN+rVV10": {"a_b_c_A": [5.135, 5.052, 5.061], "volume_per_cation_site_A3": 32.83, "by_element": {"Sc": {"coordination": 6.1, "bond_A": 2.137, "bader_charge_e": 2.13}, "Hf": {"coordination": 6.5, "bond_A": 2.127, "bader_charge_e": 2.73}, "O": {"coordination": 3.4, "bond_A": 2.131, "bader_charge_e": -1.37}}, "mean_anion_shifts_from_fluorite_A": {"tetragonal_along_a": 0.215, "polar_along_c": 0.103, "antipolar_along_c": 0.102}}, "gap_eV": {"r²SCAN+rVV10": 4.66, "HSE06": 5.84}}}, "with the layers changing roles": {"motion": "The spacer layers turn polar as the polar ones turn into spacers. Halfway is the Pbcn structure, or the tetragonal one where the antipolar shift vanishes.", "barrier_meV_per_formula_unit": {"r²SCAN+rVV10": 47.9, "r²SCAN": 46.3, "PBEsol": 47.0, "HSE06": 45.9}, "polarisation_uC_per_cm2": {"r²SCAN+rVV10": 37.7, "r²SCAN": 37.1, "PBEsol": 38.2}, "steepest_slope_as_a_field_there_and_back_MV_per_cm": {"r²SCAN+rVV10": [8.6, 1.6], "r²SCAN": [7.0, 2.0], "PBEsol": [8.7, 1.8]}, "reversed_state's_energy_meV_per_formula_unit": {"r²SCAN+rVV10": 46.2, "r²SCAN": 43.7, "PBEsol": 46.0}, "antipolar_shift_near_halfway_A": {"r²SCAN+rVV10": 0.04, "r²SCAN": 0.04, "PBEsol": 0.03}, "r²SCAN+rVV10": {"anions'_mean_travel_against_the_cations_A": 0.408, "effective_charge_of_an_anion_over_that_travel_e": -1.99, "images": {"charge_switched_uC_per_cm2": [0.0, -0.6, 1.1, 0.5, 2.3, 3.7, 6.9, 12.7, 21.5, 34.5, 51.5, 66.2, 75.4], "energy_meV_per_formula_unit": [0.0, 0.1, 0.2, 0.1, 0.8, 1.7, 4.8, 10.2, 12.6, 11.1, 33.2, 48.0, 46.2], "largest_force_left_eV_per_A": 0.06}}, "top": {"r²SCAN+rVV10": {"a_b_c_A": [5.175, 5.055, 5.055], "volume_per_cation_site_A3": 33.06, "by_element": {"Sc": {"coordination": 5.8, "bond_A": 2.119, "bader_charge_e": 2.13}, "Hf": {"coordination": 6.3, "bond_A": 2.117, "bader_charge_e": 2.72}, "O": {"coordination": 3.4, "bond_A": 2.122, "bader_charge_e": -1.37}}, "mean_anion_shifts_from_fluorite_A": {"tetragonal_along_a": 0.266, "polar_along_c": -0.16, "antipolar_along_c": 0.164}}, "gap_eV": {"r²SCAN+rVV10": 4.39, "HSE06": 5.55}}}, "across the cation planes": {"motion": "The threefold oxygens go on through a plane of cations, by the Pbcm structure. That moves charge the opposite way to the other two routes.", "no_band_to_a_reversed_state": "In r²SCAN+rVV10 the reversed state relaxed to a structure nearer to the tetragonal phase. It ended 0.39 Å rms from the pure tetragonal phase, with 6 atoms over 0.7 Å from its sites, and 27% of the way to the polar phase."}}, "lowest_free_path_found": {"search": "PET-MAD relaxed 6 paths, towards 1 reversed state. The one that was kept, by its r²SCAN+rVV10 top, began as the route with the layers changing roles, taken as a moving front. It has 1 high summit in PET-MAD, of which r²SCAN+rVV10 refined 1.", "barrier_meV_per_formula_unit": {"r²SCAN+rVV10": 46.9, "r²SCAN": 44.8, "PBEsol": 46.3, "LDA": 52.5, "HSE06": 45.0}, "r²SCAN+rVV10": {"barrier_eV_per_cell": 1.5, "barrier_over_the_lowest_uniform_one": 0.98, "rows_of_oxygen_at_the_top": {"under a fifth of the way": 0, "on their way": 2}}, "top": {"r²SCAN+rVV10": {"a_b_c_A": [5.188, 5.052, 5.054], "volume_per_cation_site_A3": 33.12, "by_element": {"Sc": {"coordination": 5.8, "bond_A": 2.12, "bader_charge_e": 2.12}, "Hf": {"coordination": 6.3, "bond_A": 2.116, "bader_charge_e": 2.72}, "O": {"coordination": 3.4, "bond_A": 2.121, "bader_charge_e": -1.37}}, "mean_anion_shifts_from_fluorite_A": {"tetragonal_along_a": 0.284, "polar_along_c": -0.185, "antipolar_along_c": 0.193}}, "gap_eV": {"r²SCAN+rVV10": 4.34, "HSE06": 5.49}}}, "changes": {"from": "HfO2, stress-free", "the barrier to uniform reversal with the layers changing roles, in meV per formula unit": "Not compared, as the two cases' bands pass by different structures halfway.", "the barrier on the lowest free path found, in meV per formula unit": {"methods_agree_on_the_sign": "yes", "note": "The two paths lead to different reversed states, by different routes, which the methods can rank differently."}}, "r²SCAN+rVV10_structure_at_the_top_with_the_layers_changing_roles": {"cell_A": [[10.35, 0.0, 0.0], [0.0, 10.111, 0.0], [0.0, 0.0, 10.11]], "fractional_positions": {"Sc": "0.9949 0.0058 0.0105; 0.2490 0.5214 0.2654; 0.5015 0.2478 0.2815; 0.5162 0.4938 0.5255; 0.4903 0.7589 0.7679; 0.7221 0.4982 0.2686", "Hf": "0.0168 0.9996 0.5192; 0.9856 0.2474 0.2643; 0.9851 0.2621 0.7725; 0.0075 0.4941 0.0311; 0.0047 0.5011 0.5327; 0.9827 0.7311 0.2786; 0.9851 0.7604 0.7818; 0.2577 0.0022 0.2796; 0.2369 0.9824 0.7758; 0.2378 0.2227 0.0011; 0.2773 0.2455 0.5275; 0.2382 0.4955 0.7709; 0.2624 0.7452 0.0131; 0.2715 0.7565 0.5293; 0.5088 0.9971 0.0238; 0.5181 0.9973 0.5228; 0.4912 0.2638 0.7801; 0.5144 0.5030 0.0113; 0.4898 0.7451 0.2750; 0.7409 0.9858 0.2758; 0.7358 0.9937 0.7753; 0.7557 0.2605 0.0272; 0.7674 0.2567 0.5206; 0.7359 0.4986 0.7697; 0.7588 0.7607 0.0252; 0.7649 0.7584 0.5299", "O": "0.1558 0.0720 0.1191; 0.1093 0.1381 0.3774; 0.1815 0.0925 0.6138; 0.0920 0.1178 0.8723; 0.1280 0.3678 0.1521; 0.1153 0.3577 0.6270; 0.1332 0.3645 0.8900; 0.1350 0.6605 0.1399; 0.0852 0.5780 0.3699; 0.1659 0.6061 0.6226; 0.0841 0.6086 0.8800; 0.1394 0.8688 0.3747; 0.1113 0.8605 0.6472; 0.1294 0.8624 0.9118; 0.3976 0.1479 0.1167; 0.3574 0.1316 0.3816; 0.4355 0.1572 0.6124; 0.3316 0.1419 0.8496; 0.3536 0.3818 0.3781; 0.3629 0.3859 0.6587; 0.3801 0.3723 0.9292; 0.3865 0.6049 0.1296; 0.3270 0.6605 0.3676; 0.4157 0.6488 0.6146; 0.3398 0.6322 0.8726; 0.3484 0.8700 0.1497; 0.3994 0.8849 0.3991; 0.3648 0.8958 0.6482; 0.3809 0.8863 0.9017; 0.6676 0.1044 0.1145; 0.5947 0.0937 0.3626; 0.6825 0.0986 0.6081; 0.5780 0.1050 0.8649; 0.5936 0.3676 0.1411; 0.6445 0.3541 0.3956; 0.6170 0.3574 0.6502; 0.6377 0.3660 0.8959; 0.6451 0.6226 0.1175; 0.5716 0.5942 0.3631; 0.6727 0.6005 0.6086; 0.5824 0.6028 0.8566; 0.6052 0.8701 0.1507; 0.6445 0.8498 0.3947; 0.6164 0.8635 0.6480; 0.6341 0.8674 0.9036; 0.9144 0.1543 0.1057; 0.8457 0.1335 0.3635; 0.9319 0.1503 0.6130; 0.8303 0.1547 0.8597; 0.8576 0.3858 0.1525; 0.9188 0.3677 0.4068; 0.8630 0.3899 0.6495; 0.8878 0.3971 0.9004; 0.8983 0.6354 0.1173; 0.8374 0.6339 0.3747; 0.9192 0.6512 0.6241; 0.8265 0.6551 0.8637; 0.8757 0.8805 0.1501; 0.8947 0.8789 0.4008; 0.8661 0.8939 0.6494; 0.8800 0.8931 0.8953"}}, "notes_on_the_results": {"doubts": ["The cell that is listed as the polar phase is strongly distorted, and lies 29% of the way to the tetragonal phase. The other energies count from it.", "Of two searches for the stress-free polar phase, before any neutral vacancy was added, the less distorted cell was kept, which lay 29% of the way to another phase or variant. The other, at 36%, was 6 meV per formula unit lower in r²SCAN+rVV10.", "In LDA, the reversed state of the route with the layers changing roles relaxed to a structure nearer to the tetragonal phase. It ended 0.24 Å rms from the pure tetragonal phase, with 0 atoms over 0.7 Å from its sites, and 16% of the way to the antipolar phase."]}, "run_times": ["tighter r²SCAN+rVV10 relaxations of the phases in our DFT code, 14 runs (93 atoms): 55 to 211 s each on 8 vCPUs (AMD EPYC, Intel Xeon).", "one route's r²SCAN+rVV10 relaxations and elastic bands in our DFT code, with starts and steps from PET-MAD, 3 runs (93 atoms): 801 to 1,328 s each on 4 vCPUs (AMD EPYC).", "a search for paths with PET-MAD, and its r²SCAN+rVV10 saddles in our DFT code (93 atoms): 199 s on 8 vCPUs (AMD EPYC).", "a search for paths with PET-MAD, and its r²SCAN+rVV10 saddles in our DFT code (93 atoms): 412 s on 16 vCPUs (AMD EPYC).", "r²SCAN+rVV10 single points in our DFT code, with a search for lower electronic states and Bader charges (93 atoms): 796 s on 16 vCPUs (AMD EPYC).", "the phases, bands and saddle relaxed again in r²SCAN, in our DFT code, with steps from PET-MAD (93 atoms): 813 s on 8 vCPUs (AMD EPYC).", "tighter r²SCAN relaxations of the phases in our DFT code (93 atoms): 496 s on 8 vCPUs (Intel Xeon).", "r²SCAN single points in our DFT code, with a search for lower electronic states (93 atoms): 308 s on 16 vCPUs (AMD EPYC).", "the phases, bands and saddle relaxed again in PBEsol, in our DFT code, with steps from PET-MAD (93 atoms): 611 s on 8 vCPUs (AMD EPYC).", "tighter PBEsol relaxations of the phases in our DFT code (93 atoms): 352 s on 8 vCPUs (Intel Xeon).", "PBEsol single points in our DFT code, with a search for lower electronic states (93 atoms): 67 s on 16 vCPUs (AMD EPYC).", "the phases, bands and saddle relaxed again in LDA, in our DFT code, with steps from PET-MAD (93 atoms): 444 s on 8 vCPUs (AMD EPYC).", "tighter LDA relaxations of the phases in our DFT code (93 atoms): 235 s on 8 vCPUs (AMD EPYC).", "LDA single points in our DFT code, with a search for lower electronic states (93 atoms): 83 s on 16 vCPUs (Intel Xeon).", "HSE06 single points in our DFT code, with a search for lower electronic states (93 atoms): 56 s on one H200.", "r²SCAN+rVV10 single points in our DFT code, with a search for lower electronic states and Berry phases (93 atoms): 1,348 s on 8 vCPUs (AMD EPYC).", "r²SCAN single points in our DFT code, with a search for lower electronic states and Berry phases (93 atoms): 372 s on 16 vCPUs (AMD EPYC).", "PBEsol single points in our DFT code, with a search for lower electronic states and Berry phases (93 atoms): 116 s on 16 vCPUs (AMD EPYC).", "r²SCAN+rVV10 single points in our DFT code, with a search for lower electronic states, 2 runs (93 atoms): 245 to 251 s each on 8 vCPUs (AMD EPYC).", "HSE06 single points in our DFT code, with a search for lower electronic states (93 atoms): 14 s on one H100."]}